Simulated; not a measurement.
{"formula": "La2SiO5", "space_group": "C2/c", "property": "point defect", "of": {"defect": "interstitial Si"}, "method": {"name": "r²SCAN supercell at one k-point, searched from several starting structures in PBEsol, corrected for its size, and set against HSE06's band edges", "program": "VASP 6.6.1, with our DFT code for the band edges and the permittivity, and pydefect 0.10.1 for the correction", "known_error": "This sort of defect wasn't checked systematically, but donors' levels deeper than 0.1 eV were 0.4 eV from measured ones on average, and anion vacancies' 0.6 eV; formation energies were 0.5 eV off for Schottky and Frenkel pairs, nearly all in halides, and a like calculation of neutral oxygen vacancies was 0.8 eV off."}, "notes": ["Charges from +4 to −2 were calculated, in a supercell of 96 atoms whose images lie 11.1 Å apart. There, at one mean-value k-point, away from Γ, VASP relaxed 26 defect structures with PBEsol, and then, with r²SCAN, the best at each charge that the defect held. A relaxation stops, often at its first step in the second functional, once it is predicted to gain under 4 meV more in the first or 8 meV in the second, and that gain is counted. One that runs out of steps may have up to 50 meV left. The size correction (after Kumagai and Oba) uses a static permittivity of 13 to 22 by axis.", "Each charge's spin was chosen at a k-point that splits degenerate levels, and in PBEsol unless another came close there, so a higher one may be the true one. Only its likeliest places were calculated, so a lower one may have been missed. Only the nearest neighbours are listed, so longer bonds may be left out.", "The remaining notes are on the crystal's structure and ground state.", "The gap in r²SCAN is typically 20 to 30% too narrow, by our tests."], "caution": "Some of these results are doubtful; see the notes after them.", "values": {"stable_charges": null, "transition_levels": null, "formation_energy_with_fermi_level_at_valence_band_top_eV": null, "formation_energy_with_fermi_level_in_mid_gap_eV": null}, "structure": {"cell": {"a": 14.846, "b": 7.052, "c": 11.072, "beta": 121.6}, "sites": [["La", "8f", 0.0369, 0.2495, 0.4628], ["La", "8f", 0.1461, 0.1235, 0.8313], ["Si", "8f", 0.1787, 0.4153, 0.3126], ["O", "8f", 0.0167, 0.0891, 0.8947], ["O", "8f", 0.0964, 0.5143, 0.1589], ["O", "8f", 0.118, 0.2203, 0.3124], ["O", "8f", 0.1913, 0.4448, 0.9386], ["O", "8f", 0.2067, 0.13, 0.6649]], "relaxed_in": "r²SCAN", "starting_structure": "a calculated one from the Alexandria database"}, "ground_state": {"method": "r²SCAN", "program": "our DFT code", "energy_above_hull_meV_per_atom": 23, "magnetic_order": "none"}, "notes_on_the_results": {"notes": ["The band edges are HSE06's, by our DFT code, 6.3 eV apart. Aligned by the mean electrostatic potential, HSE06's valence-band top lies 0.73 eV below r²SCAN's, and its conduction-band bottom 0.41 eV above r²SCAN's, whose gap is 5.15 eV with the supercell's settings. Unless it is said below, a deep level stays put while those edges move, so its depth changes by that edge's shift.", "The defect's levels aren't settled, since at a charge of +4, −1 and −2 a run didn't finish or didn't settle.", "The study goes on without counting those runs of the defect, so none of the numbers below is settled. As the Fermi level rises through the gap, the defect's charge goes from +4 to +2, then 0, then −2. (+4/+2) lies 3.77 eV above the valence-band top and 2.51 eV below the conduction-band bottom. It takes more than one electron at once (negative U), and there the charge +3 lies 0.97 eV higher. (+2/0) lies 4.09 eV above the valence-band top and 2.19 eV below the conduction-band bottom. It takes more than one electron at once, but there the charge +1 lies 0.05 eV higher, so near that a negative U isn't shown. (0/−2) lies 5.09 eV above the valence-band top and 1.19 eV below the conduction-band bottom. It takes more than one electron at once (negative U), and there the charge −1 lies 0.68 eV higher.", "At a charge of +2, it has 3 O at 1.67 to 1.78 Å, and one La atom has moved 1.5 Å away from it. At a charge of +4, it has 4 O at 1.61 to 1.69 Å, and one La atom has moved 1.1 Å away from it. At a charge of 0, it has 2 O at 1.75 to 1.87 Å. At a charge of −2, it has 1 O at 1.84 Å and 1 Si at 2.19 Å, and one O atom has moved 1.3 Å off its site.", "Formation energy, not settled: 0.06 eV with the Fermi level in mid-gap (−12.50 eV at the valence-band top and 0.84 eV at the conduction-band bottom), under the conditions of growth that favour the defect most, with a chemical potential, counted from the element at 0 K, of 0.00 eV for Si, in equilibrium with elemental Si. Under the conditions that favour it least, it costs 7.84 eV more. Where the energy is below zero, the defect would form until it had moved the Fermi level.", "At a charge of 0 the defect can capture a hole from the valence-band top, which frees 4.04 eV. Its luminescence isn't settled, since its levels aren't, so these numbers are only for information. The atoms then move, by 3.5 amu^½ Å in mass-weighted distance, and give 0.97 eV to phonons, so the emission peaks at 3.07 eV. Of that relaxation, 0.37 eV is the correction for the cell's size, mostly for the ions' polarisation beyond it. The motion and its forces are only those within the cell. By the forces that set off that motion, the phonons' mean energy is 59 meV, and so the Huang–Rhys factor is 17. That makes the band 0.56 eV wide at half its height in the cold, and 0.62 eV at 300 K. The two states' parabolas cross 2.4 eV up, which is the classical barrier to capture without light. Any error in HSE06's gap passes into these energies. This capture is at the level (+1/0), 4.04 eV above the valence-band top and 2.24 eV below the conduction-band bottom. That isn't among the levels above, since the state at a charge of +1 misses being stable by 0.05 eV where it comes nearest. In that state, with one unpaired electron and 38% of the atoms' spin on one Si, it has 2 O at 1.69 to 1.80 Å.", "At a charge of +4, −1 and −2 at least one starting structure didn't settle, or rearranged the whole cell, and is left out. Much of the conduction-band bottom lies on La, whose 4f levels r²SCAN misplaces, so the defect's levels are less sure than usual.", "The remaining notes are on the crystal's structure and ground state.", "The crystal lies 23 meV per atom above another structure of this formula, one from the Materials Project in space group P2_1/c."]}, "run_times": {"this_property": ["Our DFT code, r²SCAN single point (32 atoms, 24 k-points): 18 s on 4 vCPUs (AMD EPYC).", "Our DFT code, HSE06 single point with band energies (32 atoms, 12 k-points, bands at 1 k-point): 3.1 min on 16 vCPUs (AMD EPYC).", "Our DFT code, r²SCAN single point with band energies (32 atoms, 45 k-points, bands at 4 k-points): 12 s on 16 vCPUs (AMD EPYC).", "Our DFT code, r²SCAN DFPT Γ-point phonons, permittivity and Born charges with their ground state (32 atoms, 24 k-points, further k-points of its own for the field's response): 1.7 min on 16 vCPUs (AMD EPYC).", "pydefect, finite-size charge corrections, 27 runs: 2 to 3 s each on 4 vCPUs, summing to 61 s.", "Its runs, timed or not, include those on the perfect crystal, and any on an element, but not those behind its hull of competing phases."]}}